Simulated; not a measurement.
{"formula": "C11H14ClN3O", "space_group": "P2_1", "property": "spin–orbit splittings at the band edges", "method": {"name": "r²SCAN with spin–orbit coupling", "program": "dft", "known_error": "In our tests on 11 semiconductors with no atom heavier than tellurium, r²SCAN's split-off energies were typically 5% under the measured ones (in Carrier and Wei, arXiv:cond-mat/0403409), while its gaps are usually too narrow, and its spin splittings have had only one test against measurement (Sakano et al., arXiv:1205.3005)."}, "notes": ["The bands, and so the gap, were made self-consistent with spin–orbit coupling, with no atom moved.", "Coordinates of k are in the reciprocal axes of the conventional cell.", "The remaining notes are on the crystal's structure and ground state.", "In a crystal of molecules, the gap in r²SCAN+rVV10 was typically 35 to 45% narrower than by G₀W₀ in our tests."], "caution": "The crystal's structure or ground state is in some doubt; see the notes after the results.", "structure": {"cell": {"a": 7.446, "b": 5.2, "c": 14.279, "beta": 102.22}, "sites": [["C", "2a", -0.0148, 0.0183, 0.3361], ["C", "2a", 0.0109, 0.2373, 0.3969], ["C", "2a", 0.1377, 0.8703, 0.3273], ["C", "2a", 0.1838, 0.3124, 0.448], ["C", "2a", 0.2075, 0.5, 0.7049], ["C", "2a", 0.2973, 0.2928, 0.771], ["C", "2a", 0.2891, 0.7032, 0.6684], ["C", "2a", 0.3671, 0.3675, 0.8763], ["C", "2a", 0.3094, 0.9452, 0.3775], ["C", "2a", 0.3326, 0.1633, 0.437], ["C", "2a", 0.5164, 0.5711, 0.89], ["H", "2a", 0.1118, 0.3204, 0.9098], ["H", "2a", 0.1621, 0.6351, 0.8952], ["H", "2a", 0.1218, 0.7015, 0.2816], ["H", "2a", 0.2598, 0.4752, 0.9934], ["H", "2a", 0.1843, 0.9988, 0.5688], ["H", "2a", 0.2016, 0.1332, 0.77], ["H", "2a", 0.2015, 0.4822, 0.493], ["H", "2a", 0.2212, 0.128, 0.123], ["H", "2a", 0.2929, 0.8081, 0.1376], ["H", "2a", 0.4209, 0.1934, 0.9144], ["H", "2a", 0.4162, 0.2133, 0.7473], ["H", "2a", 0.4322, 0.7572, 0.6811], ["H", "2a", 0.4293, 0.834, 0.3708], ["H", "2a", 0.4696, 0.2167, 0.4747], ["O", "2a", 0.4855, 0.7934, 0.9133], ["N", "2a", 0.2156, 0.4586, 0.9205], ["N", "2a", 0.1587, 0.8451, 0.6075], ["N", "2a", 0.3228, -0.0056, 0.1267], ["Cl", "2a", 0.0428, 0.473, 0.1137]], "relaxed_in": "r²SCAN+rVV10", "starting_structure": "a measured one from the Crystallography Open Database"}, "values": {"r²SCAN_gap_without_the_coupling_eV": 3.44, "r²SCAN_gap_with_the_coupling_eV": 3.44, "valence_top_at": "near k = (0, 0.48, 0.33)", "conduction_bottom_at": "near k = (0, 0.46, 0.5)", "valence_spin_splitting_meV": 0, "conduction_spin_splitting_meV": 0}, "ground_state": {"method": "r²SCAN+rVV10", "program": "dft", "energy_above_hull_meV_per_atom": 136, "magnetic_order": "none"}, "notes_on_the_results": {"notes": ["Without the coupling, neither edge is a threefold level that lies clear of the other bands, so no split-off energy is given.", "Spins at the valence edge: the band's two branches lie within 1 meV of each other. The edge lies 0.079 Å⁻¹ from the zone-boundary point k = (0, 0.5, 0.5), where time reversal makes them meet, and 1.0 meV higher than the band there. That is more than the splitting, so the edge has been moved by something else, and no linear coefficient describes it.", "Spins at the conduction edge: the band's two branches lie within 1 meV of each other. The edge lies 0.050 Å⁻¹ from the zone-boundary point k = (0, 0.5, 0.5), where time reversal makes them meet, and 9.6 meV lower than the band there. That is more than the splitting, so the edge has been moved by something else, and no linear coefficient describes it.", "The remaining notes are on the crystal's structure and ground state.", "The crystal's relaxation moved far from the starting structure.", "Its volume ends 7% smaller than in the measured structure from which it began. The calculation leaves out thermal and zero-point expansion."]}, "run_times": {"this_property": ["r²SCAN single point, 2 runs (60 atoms): 9 s (18 k-points) and 53 s (80 k-points) on 16 vCPUs (Intel Xeon).", "r²SCAN single point with band energies, 3 runs (60 atoms, 18 k-points): from 9 s (bands at 11 k-points) to 18 s (bands at 16 k-points) on 16 vCPUs, summing to 45 s.", "r²SCAN+SOC single point with band energies (60 atoms, 18 k-points, with a search for the band edges over many further k-points): 3.0 min on 16 vCPUs (Intel Xeon).", "Together these used 77 vCPU-minutes."]}}